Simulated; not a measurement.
{"formula": "VWRh6", "space_group": "P4/mmm", "property": "electric field gradients and quadrupole couplings", "method": {"name": "r²SCAN", "program": "dft", "known_error": "In our tests on 74 crystals, 83 quadrupole couplings of various elements lay typically 10% from the measured ones, and within 25% four times in five, though small ones can be far off."}, "notes": ["The gradients are for atoms at rest. Vzz is the tensor's principal value of largest size. A coupling is the size of eQVzz/h, for the isotope's tabulated quadrupole moment Q (Stone, IAEA, INDC(NDS)-0833, 2021). A site's number counts its element's sites in the structure's order.", "Spin–orbit coupling is left out, which can move the gradients at and beside W. In our tests it moved some heavy elements' by next to nothing, and Bi's in Bi₂Se₃ by over half."], "caution": "Some of these results are doubtful; see the notes after them.", "structure": {"cell": {"a": 5.38, "c": 3.806}, "sites": [["V", "1a", 0, 0, 0], ["W", "1c", 0.5, 0.5, 0], ["Rh", "2f", 0, 0.5, 0], ["Rh", "4k", 0.2487, 0.2487, 0.5]], "relaxed_in": "r²SCAN", "starting_structure": "a calculated one from the Alexandria database"}, "values": {"sites": {"V": {"Vzz_1e21_V_per_m2": -0.05, "asymmetry": 0.0, "Vzz_axis": "along c", "isotope": "51V", "quadrupole_coupling_size_MHz": 0.063, "highest_NQR_line_MHz": 0.013}, "W": {"Vzz_1e21_V_per_m2": null}, "Rh1": {"Vzz_1e21_V_per_m2": -2.13, "asymmetry": 0.01}, "Rh2": {"Vzz_1e21_V_per_m2": -2.16, "asymmetry": 0.02}}}, "ground_state": {"method": "r²SCAN", "program": "dft", "energy_above_hull_meV_per_atom": 24, "magnetic_order": "none"}, "notes_on_the_results": {"notes": ["In 10²¹ V/m², Vzz comes out as +0.19 (asymmetry 0.00) at W. That isn't given as a value, since it changes much with the k-points.", "At V, a coarser mesh of k-points changes the gradient by 41%.", "By Löwdin's projections, V's d orbitals hold 3.76 electrons, and dxy + dx²−y² − (dxz + dyz)/2 − dz² is 0.00, with z along the axis of Vzz. These counts move charge from anions to cations, so they compare only between sites with like neighbours, and to about 0.03 electron. A positive imbalance makes Vzz more positive, but uneven p orbitals, which aren't counted, often outweigh it.", "At Rh1 and Rh2, a coarser mesh of k-points may change the gradient by up to a quarter, or by 0.04 × 10²¹ V/m² where it is small.", "The remaining notes are on the crystal's structure and ground state.", "The crystal lies 24 meV per atom above another structure of this formula, one from OQMD in space group P-6m2."]}, "run_times": {"this_property": ["r²SCAN single point with electric field gradients (8 atoms, 3,564 k-points): 15 s on 16 vCPUs (AMD EPYC).", "r²SCAN single point with electric field gradients (8 atoms, 1,764 k-points): 35 s on 4 vCPUs (AMD EPYC).", "r²SCAN single point (8 atoms, 784 k-points): 25 s on 4 vCPUs (AMD EPYC).", "Together these used 8.0 vCPU-minutes."]}}